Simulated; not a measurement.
{"film": "amorphous As₂Se₃", "guest": "Ni", "charge": "0", "method": "Plane-wave PAW DFT in our DFT code, at Γ, in fixed periodic cells with one added atom of the guest. Many starts were proposed by a learned potential, and r²SCAN found every structure here, with a cutoff of 330 eV, coarse grids and a held total spin. Energies are single points at those structures, with a free spin and the program's search for lower electronic states, in r²SCAN, r²SCAN+rVV10 and PBEsol at 570 eV, and in HSE06 and DD-PBE0 at 510 eV. (The cutoffs are smooth, and the program's warnings quote their upper ends, 10% higher.) Another method may prefer another site, spin or path than r²SCAN's. DD-PBE0 is PBE0 with 1/ε∞ of exact exchange, here 0.13. A full shell with a wide gap was tested for a magnetic state only in r²SCAN. There is no spin–orbit coupling, and no thermal or zero-point term. A cell's highest filled and lowest empty Kohn–Sham levels are given where they lie at the guest, shifted for its images, which can put them outside the gap.", "cells": "The film is modelled by 6 periodic cells, with no surface, which were chosen from 10 for a low energy and a wide gap. First a learned NEP potential quenched them from the melt at a median rate of about 0.5 K/ps under 0.3 GPa, and the learned PET-MAD-S 1.6 annealed those. r²SCAN, in an earlier build of our DFT code, then aged each by keeping whichever of over 100 local disturbances lowered it, and r²SCAN+rVV10 relaxed it to zero stress. This record uses 2 of them.", "check_against_measurements": "This film and charge haven't been checked. In the method's main check, which it missed, singly charged ions' barriers in SiO₂ and As₂Se₃ were about a quarter too low. Six looser comparisons were from 56% too low to 31% too high, and four disputed or doubtful measurements were missed by factors of 2 to 9.", "known_errors": "Cells' barriers scatter by a median 21% of their mean. A missed chain leaves a barrier too high, and a missed site too low. Searched twice as hard from another seed, 11 barriers under 2.8 eV moved by a mean of 7% (37% at worst). Higher ones are usually too high: 11 moved by a mean of 12% (39% at worst), mostly downwards. The RPA, at r²SCAN's structures, differed from 113 full shells' barriers by a mean of 4%, and VASP's r²SCAN from 14 barriers by 1%. In cells four times as large, 9 barriers at charge +1 moved by a mean of 1.4%, and 3 other saddles weren't found again. Real films have rarer and deeper traps, and other defects, than a few small cells do.", "film_alone": {"atoms_in_a_cell": {"As": 42, "Se": 63}, "density_g_per_cm3": 4.47, "r²SCAN_permittivity_at_Γ_as_a_median_of_three_cells": {"static": 10.57, "optical": 7.47}, "gap_at_Γ_eV": {"r²SCAN": 1.52, "r²SCAN+rVV10": 1.5, "PBEsol": 1.23, "HSE06": 2.0, "DD-PBE0": 2.0}, "flaws_summed_over_these_cells": {"As with 4 bonds": 1, "Se with 3 bonds": 2, "Se with 1 bonds": 1}}, "definitions": "A cell's barrier is the highest top on the lowest chain of hops found that takes the guest from its lowest site to a site at least 10 Å away, and counts from the lowest site. The search, in r²SCAN, pulled the guest from the low sites in many directions, ran elastic bands between some of them, converged the saddles that mattered, and relaxed to both sides of each. The other methods were run only at the first site and r²SCAN's one or two highest tops, so they can miss their own highest. It's that atom's own barrier, with no field and no other defect. The charge is the whole cell's, and the barrier has no correction for its images. The film's strain energy is that of its atoms as they stand, with the guest taken away, over the untouched film. Its lasting change compares the last site with the first, each emptied and relaxed. Two of the film's atoms count as bonded up to 0.33 Å over their covalent radii's sum, unless both are Si, Ge, B or P and they share two or more N, O or C neighbours. A bond is listed as broken or made only if their distance also changes by over 0.5 Å, and a metal's contacts with metals, Si or Ge aren't listed.", "this_charge's_mean_energy_over_the_stablest_at_mid-gap_eV": {"r²SCAN": 0.0, "HSE06": 0.0}, "mean_barrier_eV": {"r²SCAN": 1.34, "r²SCAN+rVV10": 1.34, "PBEsol": 1.07, "HSE06": 1.43, "DD-PBE0": 1.26}, "methods_spread_percent_of_r²SCAN's": 27, "methods_agree_on_the_cells'_order": true, "rates": {"about": "log₁₀ of the rate a second of such a move, from each method's mean barrier, with an assumed prefactor of 10¹³ a second, no field, and the film and the charge unchanged. An error of 0.2 eV is 1.5 powers of ten at 400 °C.", "100 °C": {"r²SCAN": -5.1, "r²SCAN+rVV10": -5.1, "PBEsol": -1.5, "HSE06": -6.3, "DD-PBE0": -4.0, "r²SCAN's_slowest_and_fastest_cells": [-7.7, -2.4]}, "400 °C": {"r²SCAN": 3.0, "r²SCAN+rVV10": 3.0, "PBEsol": 5.0, "HSE06": 2.3, "DD-PBE0": 3.6, "r²SCAN's_slowest_and_fastest_cells": [1.5, 4.5]}}, "by_cell": {"cell 1": {"search": "212 pulls and 10 bands met 157 sites and 33 converged saddles, in 9,977 force calls, of which the last 3,722 gained little or nothing.", "barrier_eV": {"r²SCAN": 1.14, "r²SCAN+rVV10": 1.13, "PBEsol": 0.77, "HSE06": 1.32, "DD-PBE0": 1.04}, "r²SCAN": {"lowest_site": {"film's_bonds_changed": {"broken": {"As–Se": 2}}, "neighbours_Å": "As 2.25, As 2.27, Se 2.35, Se 2.39, Se 2.43", "guest's_Bader_charge_e": 0.25, "cell's_moment_μB": 0, "highest_filled_level": {"over_the_film's_valence_edge_eV": 0.12, "share_on_the_guest": 0.3}, "lowest_empty_level": {"over_the_film's_valence_edge_eV": 1.08, "share_on_the_guest": 0.17}, "film's_strain_energy_eV": 1.38, "atoms_within_3.6_Å_of_the_guest_xyz": "As 1.62 0.34 1.51; As 0.41 1.98 -1.04; Se -1.45 -0.41 1.80; Se 0.62 -1.87 -1.35; Se -1.73 0.79 -1.51"}, "highest_top": {"distance_from_the_lowest_site_Å": 6.9, "film's_bonds_changed_since_then": {"broken": {"As–Se": 1}, "made": {"As–Se": 2}}, "neighbours_Å": "As 2.23, Se 2.25, Se 2.39, Se 2.41, As 2.64", "guest's_Bader_charge_e": 0.26, "cell's_moment_μB": 0, "film's_strain_energy_eV": 1.18, "atoms_within_3.6_Å_of_the_guest_xyz": "As 0.14 -1.98 1.01; Se -1.56 -0.95 -1.31; Se 2.28 0.45 0.55; Se -0.78 1.81 1.39; As -2.59 0.27 0.47"}, "hops": [{"top_eV": 1.05, "neighbours_at_the_top_Å": "Se 2.29, As 2.32, Se 2.34, Se 2.37, As 2.67", "next_site_eV": 0.23, "neighbours_there_Å": "As 2.28, Se 2.30, Se 2.33, As 2.36, Se 2.40", "guest_moves_Å": 4.2, "film's_largest_move_Å": 1.6, "lesser_sites_passed": 3}, {"top_eV": 1.1, "neighbours_at_the_top_Å": "Se 2.24, As 2.27, Se 2.31, Se 2.69, Se 2.95", "next_site_eV": 0.63, "neighbours_there_Å": "Se 2.27, Se 2.31, Se 2.31, As 2.32", "guest_moves_Å": 1.7, "film's_largest_move_Å": 0.4}, {"top_eV": 1.14, "neighbours_at_the_top_Å": "Se 2.27, Se 2.30, Se 2.31, Se 2.82, As 3.01, Se 3.03", "next_site_eV": 0.77, "neighbours_there_Å": "As 2.24, Se 2.32, Se 2.37, Se 2.44, Se 2.47", "guest_moves_Å": 2.6, "film's_largest_move_Å": 1.2, "lesser_sites_passed": 1}, {"top_eV": 1.1, "neighbours_at_the_top_Å": "As 2.24, Se 2.28, Se 2.38, Se 2.59, Se 2.93", "next_site_eV": 0.81, "neighbours_there_Å": "As 2.28, Se 2.29, Se 2.39, Se 2.63, Se 2.65", "guest_moves_Å": 1.6, "film's_largest_move_Å": 0.6}, {"top_eV": 1.14, "neighbours_at_the_top_Å": "As 2.23, Se 2.25, Se 2.39, Se 2.41, As 2.64", "next_site_eV": 0.66, "neighbours_there_Å": "Se 2.24, As 2.25, As 2.30, Se 2.42", "guest_moves_Å": 1.8, "film's_largest_move_Å": 1.2, "lesser_sites_passed": 1}, {"top_eV": 0.91, "neighbours_at_the_top_Å": "Se 2.28, As 2.29, As 2.33, As 2.66, Se 2.93, As 2.98", "next_site_eV": 0.71, "neighbours_there_Å": "Se 2.27, As 2.30, As 2.30, Se 2.42", "guest_moves_Å": 2.5, "film's_largest_move_Å": 0.9, "lesser_sites_passed": 2}], "film's_bonds_changed_at_the_end": {"broken": {"As–Se": 1}, "made": {"As–Se": 2}}, "lasting_change_in_the_film_eV": -0.84}}, "cell 2": {"search": "166 pulls and 8 bands met 176 sites and 25 converged saddles, in 9,565 force calls, of which the last 4,653 gained little or nothing.", "barrier_eV": {"r²SCAN": 1.54, "r²SCAN+rVV10": 1.54, "PBEsol": 1.38, "HSE06": 1.54, "DD-PBE0": 1.48}, "r²SCAN": {"lowest_site": {"film's_bonds_changed": {"broken": {"As–Se": 2}, "made": {"As–Se": 1}}, "neighbours_Å": "As 2.27, As 2.30, Se 2.31, Se 2.35, Se 2.39", "guest's_Bader_charge_e": 0.25, "cell's_moment_μB": 0, "highest_filled_level": {"over_the_film's_valence_edge_eV": 0.2, "share_on_the_guest": 0.28}, "film's_strain_energy_eV": 0.64, "atoms_within_3.6_Å_of_the_guest_xyz": "As 0.84 2.09 0.23; As -1.18 -0.03 1.98; Se 0.98 -2.06 0.42; Se 0.66 -0.40 -2.22; Se -2.38 -0.23 -0.10"}, "highest_top": {"distance_from_the_lowest_site_Å": 5.5, "film's_bonds_changed_since_then": {"broken": {"As–Se": 2}, "made": {"As–Se": 2}}, "neighbours_Å": "Se 2.22, As 2.25, Se 2.41, As 2.42", "guest's_Bader_charge_e": 0.25, "cell's_moment_μB": 0, "highest_filled_level": {"over_the_film's_valence_edge_eV": 0.41, "share_on_the_guest": 0.54}, "film's_strain_energy_eV": 0.98, "atoms_within_3.6_Å_of_the_guest_xyz": "Se -1.42 -0.32 1.68; As 1.01 -1.93 0.56; Se 0.04 -0.49 -2.36; As 0.17 1.82 -1.58; Se 2.48 1.45 -1.02; As -2.59 -2.13 0.57; Se -3.24 -0.56 -1.16; Se -0.69 -3.43 -0.23"}, "hops": [{"top_eV": 0.9, "neighbours_at_the_top_Å": "Se 2.31, Se 2.35, As 2.35, As 2.36, Se 2.49, Se 2.55", "next_site_eV": 0.41, "neighbours_there_Å": "Se 2.32, Se 2.33, As 2.35, As 2.40, Se 2.48, Se 2.59", "guest_moves_Å": 1.8, "film's_largest_move_Å": 1.0, "lesser_sites_passed": 2}, {"top_eV": 1.22, "neighbours_at_the_top_Å": "Se 2.27, As 2.32, Se 2.41, Se 2.49, Se 2.62, As 2.80", "next_site_eV": 0.65, "neighbours_there_Å": "As 2.28, Se 2.29, Se 2.35, Se 2.36, Se 2.64", "guest_moves_Å": 2.2, "film's_largest_move_Å": 1.1}, {"top_eV": 1.3, "neighbours_at_the_top_Å": "As 2.24, Se 2.29, Se 2.34, Se 2.36", "next_site_eV": 1.11, "neighbours_there_Å": "As 2.28, Se 2.29, Se 2.45, Se 2.49, As 2.51, Se 2.85", "guest_moves_Å": 2.5, "film's_largest_move_Å": 0.6, "lesser_sites_passed": 2}, {"top_eV": 1.54, "neighbours_at_the_top_Å": "Se 2.22, As 2.25, Se 2.41, As 2.42", "next_site_eV": 0.74, "neighbours_there_Å": "As 2.22, Se 2.28, Se 2.30, Se 2.31, As 3.03", "guest_moves_Å": 3.6, "film's_largest_move_Å": 1.0, "lesser_sites_passed": 3}, {"top_eV": 1.28, "neighbours_at_the_top_Å": "Se 2.24, As 2.32, Se 2.35, Se 2.45, As 2.52, As 2.92", "next_site_eV": 0.99, "neighbours_there_Å": "Se 2.24, Se 2.27, As 2.32, Se 2.38, As 2.87", "guest_moves_Å": 3.4, "film's_largest_move_Å": 1.1, "lesser_sites_passed": 4}, {"top_eV": 1.31, "top_is": "the highest point of a pull or a band, as no saddle converged", "neighbours_at_the_top_Å": "Se 2.20, Se 2.30, Se 2.37, As 2.50, As 2.64", "next_site_eV": 0.81, "neighbours_there_Å": "Se 2.22, As 2.29, Se 2.30, Se 2.35", "guest_moves_Å": 0.7, "film's_largest_move_Å": 1.3, "lesser_sites_passed": 1}], "film's_bonds_changed_at_the_end": {"made": {"As–Se": 1}}, "lasting_change_in_the_film_eV": 0.03}}}, "doubts": ["Some of these results are doubtful; see the notes after them."], "notes_on_the_results": {"doubts": ["At the lowest site in cell 1, the guest binds to or undoes a flaw of the cell's own (Se with 3 bonds), which may hold some of the charge, and may be rarer in a real film.", "At the highest top in cell 2, the state in HSE06 has opposite spins on different atoms, but the structure was found without spin.", "At the lowest site in cell 2, the guest binds to or undoes a flaw of the cell's own (Se with 1 bonds, Se with 3 bonds), which may hold some of the charge, and may be rarer in a real film."]}, "run_times": ["further relaxations at one charge, in r²SCAN at the searches' cutoff, in our DFT code, 2 runs (106 atoms): 150 to 174 s each on one H100.", "a stretch of the search for hops, in r²SCAN at the searches' cutoff, in our DFT code, 2 runs (106 atoms): 1,197 to 1,260 s each on one H100.", "single points in r²SCAN, with the search for lower states, in our DFT code, 8 runs (105 to 106 atoms): 149 to 3,309 s each on 8 vCPUs (AMD EPYC 9755, Intel Xeon 6975P-C).", "single points in r²SCAN, then r²SCAN+rVV10, then PBEsol, with the search for lower states, in our DFT code, 5 runs (106 atoms): 966 to 1,195 s each on 8 vCPUs (AMD EPYC 9755, Intel Xeon 6975P-C).", "single points in HSE06, then DD-PBE0, with the search for lower states, in our DFT code, 5 runs (106 atoms): 71 to 85 s each on one H100.", "relaxations of the film with the guest taken out, in r²SCAN at the searches' cutoff, in our DFT code, 2 runs (105 atoms): 324 to 331 s each on 4 vCPUs (AMD EPYC 9755).", "bands that could complete a lower chain, in r²SCAN at the searches' cutoff, in our DFT code (106 atoms): 39 s on one H100."]}